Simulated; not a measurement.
{"formula": "Ti2NbMo3", "space_group": "Cmmm", "property": "optical response and colour of a metal", "method": {"name": "r²SCAN", "program": "dft", "known_error": "In our tests on 21 metals, its reflectance near 633 nm missed the measured one by 4 percentage points in the median, but by 19 to 28 in copper, TiN and AuAl₂, and in an earlier test by 38 in VN."}, "notes": ["The spectrum is that of independent particles, without local fields or spin–orbit coupling. The free electrons' damping isn't calculated, but taken as 0.1 eV. The transitions between bands are smeared by 0.1 eV, and their lifetimes, which would smooth peaks and dips, are left out.", "A reflectance is a flat surface's at normal incidence, and the colour is that of its mirror reflection in daylight. They and ε are means over polarisations. The film is free-standing and has that mean ε, and the sunlight is AM1.5G. The sphere is far smaller than the wavelength, and a value for a range is a mean over photon energy.", "The lowest plasmon is taken as the first energy at which ε₁ rises through zero with an ε₂ under 2, or under 5 if that zero is sharp. The strongest peak of energy loss can lie far higher. Over 8 eV ε₁ often grazes zero, so the plasmon can be many eV wide, and another zero could have counted. Its energy hasn't been tested against measurement."], "values": {"unscreened_plasma_energy_of_free_electrons_eV": 6.09, "least_unscreened_plasma_energy_over_polarisations_eV": 5.62, "polarisation_of_plasmon_and_onset": "along c", "lowest_plasmon_eV": 11.01, "interband_onset_eV": null, "reflectance_percent": {"450 nm": 55, "550 nm": 54, "633 nm": 55, "650 nm": 56}, "permittivity_at_633_nm": {"ε1": -2.5, "ε2": 18}, "interband_ε2": {"0.5 eV": 111, "0.75 eV": 48, "1 eV": 30, "1.25 eV": 31, "1.5 eV": 17, "2 eV": 18, "3 eV": 19, "5 eV": 15}, "plasmonic_quality_−ε1/ε2_at_633_nm": 0.14, "colour_CIELAB": {"L*": 78, "a*": 1, "b*": -1, "C*": 1}, "sunlight_absorbed_by_an_opaque_piece_percent": 31, "daylight_through_a_10_nm_film_percent": 22, "width_of_hyperbolic_range_eV": 0.0, "absorption_of_a_small_sphere_in_water_um2_per_um3": {"400 to 700 nm": 13, "700 to 1350 nm": 3.8}, "mean_interband_ε2_from_800_to_2500_nm": 40}, "structure": {"cell": {"a": 4.499, "b": 13.448, "c": 6.362}, "sites": [["Ti", "2a", 0, 0, 0], ["Ti", "2d", 0, 0, 0.5], ["Ti", "4i", 0, 0.3335, 0], ["Nb", "4j", 0, 0.3356, 0.5], ["Mo", "4l", 0, 0.5, 0.2499], ["Mo", "8n", 0, 0.1671, 0.2506]], "relaxed_in": "r²SCAN", "starting_structure": "a calculated one from the Alexandria database"}, "ground_state": {"method": "r²SCAN", "program": "dft", "energy_above_hull_meV_per_atom": 73, "magnetic_order": "none"}, "notes_on_the_results": {"notes": ["The free electrons' plasma energy is 6.09 eV (5.7 along a, 5.6 along b and 6.9 along c). The plasmon is given for light polarised along c, where the crystal conducts best. That polarisation's ε₁ first rises through zero at 2.33 eV, but with an ε₂ of 21 that is too damped to count as a plasmon. The lowest zero that is sharp, or has little loss, is the plasmon at 11.01 eV.", "Up to 8 eV, the mean ε₂ of the transitions between bands has local peaks of 21 at 2.6 eV and 25 at 3.8 eV. For light polarised along c, the ε₂ of the transitions between bands is already over 1 at 0.3 eV, the lowest energy that is looked at, so no onset is given. A clear window, in which it stays under 1 just above the plasmon, is looked for only where the plasmon lies under 5 eV.", "Between 0.5 and 5 eV, a small sphere of it in water absorbs with its most prominent peak at 3.24 eV, where its cross-section for each volume is 19 μm² per μm³ and ε is 1.1 + 17i for the polarisation that absorbs most. By 5 eV that cross-section has risen further, to 29. The sphere's plasmon needs ε₁ near −3.5 and a small ε₂.", "From 2.16 eV to 2.33 eV, ε₁ is negative for one polarisation and positive for another, and that is the widest of several such stretches. But to count as hyperbolic it has to be larger in size than ε₂ in both, and no such range is 0.05 eV wide. Within that stretch it comes nearest at 2.21 eV, where ε is 0.22 + 20i along a, 0.46 + 20i along b and −0.51 + 20i along c."]}, "run_times": {"this_property": ["r²SCAN single point with independent-particle optics (12 atoms, 320 k-points, 80-point k-mesh for the optics, 201 bands, k·p interpolation between the k-points): 2.5 min on 4 vCPUs (AMD EPYC)."]}}